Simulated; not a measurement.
{"formula": "TbB3O6", "space_group": "C2/c", "property": "electronic permittivity and Born charges", "method": {"name": "HSE06 perturbation theory, with the ions held, on the structure from r²SCAN", "program": "our DFT code", "known_error": "In our tests of HSE06 on 19 crystals without moments, the electronic permittivity was typically 2% from the measured one, and at worst 35% too low, but no tested crystal had 4f in the core."}, "notes": ["The indices and the reflectance, at normal incidence, hold well below the gap and above the vibrations, and the polarisability is by Clausius and Mossotti's relation. A single permittivity is a mean over directions, and the single index and the reflectance follow from the mean electronic permittivity. The principal indices are listed lowest first, and the birefringence is their spread.", "Tensors have x along a and y in the plane of a and b, and a Born tensor is that of the atom at its site's listed position, with a row for each direction of the field. An element's sites are numbered in the structure's order.", "The structure's stability wasn't tested in HSE06.", "The remaining notes are on the crystal's structure and ground state.", "A real form can lie above another if it is made at high pressure or temperature. DFT can also misrank two forms, as r²SCAN puts rutile above anatase, and hcp Co above bcc.", "Tb is calculated as trivalent, with its 4f electrons held in the core, so their moment and levels are left out. Its PAW file is pslibrary's, regenerated with an added f projector that was set by agreement with VASP.", "Tb's filled 4f level can really lie above the anions' bands, and narrow the gap greatly.", "The gap in r²SCAN is usually too narrow, unless a real 4f level lies inside it."], "caution": "The crystal's structure or ground state is in some doubt; see the notes after the results.", "structure": {"cell": {"a": 9.613, "b": 7.992, "c": 6.178, "beta": 126.03}, "sites": [["Tb", "4e", 0, 0.2019, 0.25], ["B", "4e", 0, 0.7799, 0.25], ["B", "8f", 0.225, 0.4367, 0.0898], ["O", "8f", 0.1011, 0.3135, 0.997], ["O", "8f", 0.1045, 0.1094, 0.7055], ["O", "8f", 0.2005, 0.4061, 0.5061]], "relaxed_in": "r²SCAN", "starting_structure": "a measured one from the Crystallography Open Database"}, "values": {"electronic_permittivity": 3.05, "refractive_index": 1.75, "principal_refractive_indices": [1.694, 1.762, 1.779], "birefringence": 0.085, "reflectance_below_the_gap": 0.074, "electronic_polarisability_Å3_per_formula_unit": 9.29, "electronic_permittivity_tensor": [[2.97, 0, 0.12], [0, 3.16, 0], [0.12, 0, 3.01]], "born_charges_e": [{"site": "Tb", "mean": 3.95, "tensor": [[3.9, 0, 0.11], [0, 3.9, 0], [0.12, 0, 4.05]]}, {"site": "B1", "mean": 2.6, "tensor": [[2.54, 0, 0.1], [0, 2.55, 0], [0.1, 0, 2.7]]}, {"site": "B2", "mean": 2.32, "tensor": [[2.01, 0.43, 0.78], [0.41, 3.01, -0.37], [0.76, -0.33, 1.93]]}, {"site": "O1", "mean": -1.83, "tensor": [[-1.7, -0.64, -0.2], [-0.69, -1.94, -0.56], [-0.21, -0.59, -1.87]]}, {"site": "O2", "mean": -1.87, "tensor": [[-1.98, 0.45, -0.35], [0.44, -1.75, 0.33], [-0.31, 0.3, -1.87]]}, {"site": "O3", "mean": -1.89, "tensor": [[-1.55, -0.02, -0.34], [0.04, -2.55, -0.54], [-0.34, -0.57, -1.57]]}]}, "ground_state": {"method": "r²SCAN", "program": "our DFT code", "energy_above_hull_meV_per_atom": 25, "magnetic_order_without_4f_moments": "none"}, "notes_on_the_results": {"notes": ["The remaining notes are on the crystal's structure and ground state.", "The crystal lies 25 meV per atom above another structure of this formula, one from the Materials Project in space group Pnma."]}, "run_times": {"this_property": ["Our DFT code, HSE06 single point (20 atoms, 16 k-points): 29 s on 16 vCPUs (AMD EPYC).", "Our DFT code, HSE06 DFPT permittivity and Born charges with their ground state (20 atoms, 16 k-points): 3.7 min on 16 vCPUs (AMD EPYC).", "Together these used 67 vCPU-minutes."]}}